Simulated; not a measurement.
{"formula": "HfTe2", "space_group": "P-3m1", "property": "the elastic constants, and the bulk, shear and Young's moduli, in a hybrid", "method": {"name": "small strains in a hybrid, starting from the crystal as relaxed in r²SCANh", "program": "dft", "run_in": "r²SCANh", "as_run": ["The DFT code strained the relaxed crystal in r²SCANh. Its stresses are corrected for a coarse k-mesh by runs of r²SCAN. r²SCAN has next to no gap there, so a second coarse mesh checks that correction. With unscreened exchange a metal's shear constants may be further off."], "by_quantity": ["bulk modulus: r²SCANh, Hill's mean"], "in_general": "The crystal is strained slightly along each independent direction, in the hybrid that relaxed it and its own magnetic order. Each cell's atoms are relaxed on a coarse k-mesh, and r²SCAN's change of stress on a fine one corrects for that, except in a magnetic or correlated insulator, or where a strain nearly closes r²SCAN's gap. The moduli are Hill's means at 0 K. The DFT code relaxes the crystal and each strained cell's atoms, and gives the stresses. Our own scripts combine them and fit the constants.", "caveats": ["Those differ slightly, which adds to the error of any difference between the runs, and can by itself fail a check."]}, "caution": "Some of these results are doubtful; see the notes after them.", "values": {"bulk_modulus_in_GPa": 21, "shear_modulus_in_GPa": 16, "Young's_modulus_in_GPa": 39}, "structure": {"cell": {"a": 4.014, "c": 6.996}, "sites": [["Hf", "1a", 0, 0, 0], ["Te", "2d", "1/3", "2/3", 0.247]], "relaxed_in": "r²SCANh", "starting_structure": "a calculated one from the Materials Project"}, "notes_on_the_results": {"notes": ["The DFT code strained the relaxed crystal in r²SCANh. Its stresses are corrected for a coarse k-mesh by runs of r²SCAN. r²SCAN has next to no gap there, so a second coarse mesh checks that correction. With unscreened exchange a metal's shear constants may be further off.", "Elastic constants in GPa (atoms relaxed under strains of about 2%, x along a and y in the plane of a and b): C₁₁ = 84.9, C₁₂ = 16.5, C₁₃ = 3.5, C₃₃ = 20.2, C₄₄ = 7.3, C₁₄ = −1.8.", "A polycrystal, by Hill's mean: bulk modulus 21.1 GPa, shear modulus 16.4 GPa, Young's modulus 39.2 GPa, Poisson's ratio 0.19. The crystal is so anisotropic that the mean is only a rough guide, since Reuss's and Voigt's bounds put the bulk modulus between 15.8 and 26.3 GPa and the shear modulus between 12.0 and 20.9 GPa.", "With 375 k-points on the coarse mesh in place of 288, the bulk and shear moduli are 21.0 and 16.1 GPa, and single strains' stiffnesses move by up to 3%.", "Held at r²SCANh's lattice and not its own, and with its atoms relaxed, r²SCAN gives a bulk modulus of 20.2 GPa and a shear modulus of 15.8 GPa."], "on_the_method": {"caveats": ["With 375 k-points on the coarse mesh in place of 288, the bulk and shear moduli are 21.0 and 16.1 GPa, and single strains' stiffnesses move by up to 3%."]}}, "run_times": {"this_calculation": ["r²SCAN relaxation in a fixed cell for the elastic constants, 5 runs (3 atoms, 3,564 k-points): from 19 s (3 steps) to 3.0 min (4 steps) on 16 vCPUs, summing to 9.6 min.", "r²SCANh relaxation in a fixed cell for the elastic constants, 3 runs (3 atoms, 288 k-points, 2 steps): 17 to 36 s each on 16 vCPUs (AMD EPYC), summing to 83 s.", "r²SCANh relaxation in a fixed cell for the elastic constants (3 atoms, 288 k-points, 3 steps): 4.7 min on 16 vCPUs (Intel Xeon).", "r²SCAN single point for the elastic constants, 8 runs (3 atoms): from 6 s (288 k-points) to 6 s (375 k-points) on 4 vCPUs (AMD EPYC), summing to 48 s.", "r²SCAN single point for the elastic constants, 4 runs (3 atoms, 3,564 k-points): 15 to 29 s each on 16 vCPUs, summing to 87 s.", "r²SCANh single point for the elastic constants, 3 runs (3 atoms, 375 k-points): 19 to 33 s each on 16 vCPUs, summing to 72 s.", "r²SCANh single point for the elastic constants (3 atoms, 375 k-points): 2.0 min on 16 vCPUs (AMD EPYC).", "Together these used 5.5 vCPU-hours."]}}